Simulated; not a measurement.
{"formula": "LaNiP", "space_group": "P6_3/mmc", "property": "Bader charges", "method": {"name": "r²SCAN, with Bader's analysis of the density", "program": "our DFT code", "known_error": "In our tests on over 100 crystals, our DFT code's and VASP's mean charges of an element differed by 0.01 e in the median, and by about 0.3 e at most, in perchlorates, where our DFT code's match a calculation with all the electrons."}, "notes": ["A Bader charge is not an oxidation state: in a salt it's usually smaller, and in an alloy it also counts how the atoms share the space.", "Our own script averages the atoms' charges, and gives any maximum of the density on a bond between two like atoms of a non-metal or metalloid to those atoms.", "Electrons between the atoms, as in an electride, count as an atom's unless the density has a maximum there.", "The remaining notes are on the crystal's structure and ground state.", "A crystal with this formula and space group has been made, but this one began from another, predicted structure, and needn't have the same arrangement of atoms."], "structure": {"cell": {"a": 4.008, "c": 8.256}, "sites": [["La", "2a", 0, 0, 0], ["Ni", "2c", "1/3", "2/3", 0.25], ["P", "2d", "1/3", "2/3", 0.75]], "relaxed_in": "r²SCAN", "starting_structure": "a calculated one from the Open Quantum Materials Database"}, "values": {"mean_charges_e": {"La": 1.55, "Ni": -0.32, "P": -1.24}, "mean_basin_volumes_Å3": {"La": 20.8, "Ni": 15.3, "P": 21.4}}, "ground_state": {"method": "r²SCAN", "program": "our DFT code", "energy_above_hull_meV_per_atom": 0, "magnetic_order": "none"}, "run_times": {"this_property": ["Our DFT code, r²SCAN single point with Bader charges (6 atoms, 864 k-points): 16 s on 4 vCPUs (AMD EPYC)."]}}